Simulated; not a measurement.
{"title": "The residual resistivity of Rh (fcc) with F on sites of Rh, 12.0 for each 100 of all its sites", "composition, at.%": {"Rh": 88.0, "F": 12.0}, "the perfect crystal": "Rh (fcc), Fm-3m (225)", "series": ["The residual resistivity of Rh (fcc) with F on sites of Rh", "The residual resistivity of Rh (fcc) with defects, about 12 for each 100 of all the crystal's sites", "The residual resistivity of metals with F on sites of the host, about 12 for each 100 of all the crystal's sites"], "method": "The Kubo–Greenwood formula, summed by our own script on the levels and velocities of plane-wave PAW DFT in VASP 6.6.1, in r²SCAN, PBEsol and LDA, all on structures that PBEsol relaxed at 520 eV on 2×2×2 k-points. Each method has one self-consistent run on each cell, on 8 other inequivalent k-points, at 400 eV, with a Gaussian smearing of 0.1 eV and the PBE PAW datasets F and Rh. The runs have no spin, and no moments were tried. A periodic cell conducts perfectly by itself, so each one's conductivity, as a mean over directions, was summed with an added scattering rate η of 0.1 to 0.5 eV (a Lorentzian's half width), and fitted to 1/(ρ + aη) + cη. The result is the cells' mean ρ, and the extrapolation is our own. The atoms are at rest, so it leaves out phonons, as well as grain boundaries, surfaces, spin–orbit coupling and localisation beyond the cell.", "structures found by": "Three supercells of different shapes each had 208 Rh sites. In each, 25 random Rh atoms were replaced by F. Each cell was shaken and relaxed on the learned potential PET-MAD, and PBEsol then relaxed its atoms and its cell. The disorder is frozen in, and wasn't annealed. We didn't calculate whether the crystal would hold so much, or would hold it in this form, so a real film may instead have other defects, clusters or a second phase.", "our tests": "We compared about 680 of our results with about 3 defects for each 100 sites, in PBEsol, with the dilute limit by another method and program, which they needn't match exactly. In hosts with ample carriers, about 530 defects with no spin gave a median of 0.99 times that limit, with four fifths between 0.78 and 1.22 times, and all between 0.3 and 2.5. Another 70 weak scatterers, whose limit is under 5 µΩ·cm, gave 0.8 to 2.3 times, and 34 that were run with spin 0.2 to 1.9. In semimetals and other hosts with few carriers, 46 gave 0.1 to 3.3 times. That leaves out the cases that we call unresolved and ten whose guests lay in another place, and no larger amount was compared. The functionals share these errors, so their spread is no bound on them.", "lab check": "This method narrowly passed its lab check on crystals. r²SCAN (or PBEsol, for three with moments) was off by a factor of 1.32 on average, where our limit for passing is 1.35, against the measured residual resistivities of 21 crystals with 2 to 26% of vacancies or solutes. It gave 0.6 to 1.3 times the measured value, but 3.5 times for one nitride whose perfect crystal is unstable. It put in the right order all ten pairs that differ only in amount, and whose measured values differ by over 20%. None had interstitials or exchanged atoms, and none was of NiAl, TiN, Ru, Mo, Rh or Ir.", "doubts": ["Some of these results are doubtful; see the notes after them."], "results": {"r²SCAN": {"the residual resistivity, in µΩ·cm": 43.8, "the same from each cell alone, µΩ·cm": [44.0, 43.5, 43.7], "the same from η of 0.2 to 0.6 eV, µΩ·cm": 43.8, "the same for the perfect crystal, which should give zero, µΩ·cm": 0.3, "states at the Fermi level, per eV and atom": 1.2, "the perfect crystal's states there": 1.1}, "PBEsol": {"the residual resistivity, in µΩ·cm": 42.3, "the same from each cell alone, µΩ·cm": [42.3, 42.3, 42.3], "the same from η of 0.2 to 0.6 eV, µΩ·cm": 42.3, "the same for the perfect crystal, which should give zero, µΩ·cm": 0.3, "states at the Fermi level, per eV and atom": 1.2, "the perfect crystal's states there": 1.2}, "LDA": {"the residual resistivity, in µΩ·cm": 42.1, "the same from each cell alone, µΩ·cm": [42.0, 42.1, 42.1], "the same from η of 0.2 to 0.6 eV, µΩ·cm": 42.1, "the same for the perfect crystal, which should give zero, µΩ·cm": 0.3, "states at the Fermi level, per eV and atom": 1.2, "the perfect crystal's states there": 1.2}}, "the methods' range, as % of their mean": 4, "the resistivity over the number of defects for each 100 of all the sites, µΩ·cm": {"r²SCAN": 3.6, "PBEsol": 3.5, "LDA": 3.5}, "each element's rough share of the states at the Fermi level within the atoms' spheres, in r²SCAN, %": {"Rh": 98, "F": 2}, "the relaxed cells, in PBEsol": {"density, g/cm³": 11.5, "the perfect crystal's density, g/cm³": 12.7, "swelling over the perfect crystal with as many sites, % by volume (unsure by 0.5 points or more)": -0.7, "the largest principal strain of any cell against the perfect crystal, at equal volumes, % (unsure by up to 2 points)": 0.6, "rms move of the atoms from their sites, Å": 0.31, "shortest and typical distance from an atom of the first element to the nearest of the second, Å": {"F–F": [2.24, 2.37], "F–Rh": [1.94, 2.16], "Rh–Rh": [2.36, 2.6]}}, "the first cell": {"vectors, Å": [[3.766, -9.485, 9.431], [3.733, -7.563, -11.279], [13.114, 5.677, 0.013]], "atoms, Å": [["F", 14.54, -12.85, -1.36], ["F", 18.31, -10.01, -1.48], ["F", 16.13, -11.12, -0.94], ["F", 6.88, -5.58, -9.41], ["F", 5.71, -8.34, -6.58], ["F", 11.4, -2.88, -8.34], ["F", 5.54, -10.69, -6.39], ["F", 14.75, -5.31, -1.65], ["F", 9.73, -12.91, -0.35], ["F", 5.63, -6.78, -4.7], ["F", 7.72, -9.34, -1.42], ["F", 13.47, -9.47, 3.43], ["F", 5.17, -5.06, -3.13], ["F", 8.6, -3.66, -1.87], ["F", 4.0, -9.59, 5.67], ["F", 14.73, 1.51, -5.93], ["F", 6.23, -3.19, -2.28], ["F", 7.26, -1.39, -1.26], ["F", 9.5, -1.04, -1.84], ["F", 4.19, -7.44, 0.31], ["F", 8.98, -2.45, 0.3], ["F", 9.04, -7.39, 5.1], ["F", 10.76, -6.32, 6.12], ["F", 12.37, -4.53, 5.66], ["F", 14.51, -3.12, -10.8], ["Rh", 16.95, -3.78, -9.33], ["Rh", 16.91, -5.7, -7.54], ["Rh", 16.92, -7.52, -5.63], ["Rh", 15.01, -11.29, -3.85], ["Rh", 16.82, -9.32, -3.81], ["Rh", 18.74, -7.59, -3.72], ["Rh", 17.3, -11.45, -2.73], ["Rh", 11.22, -5.72, -9.34], ["Rh", 13.09, -3.99, -9.33], ["Rh", 15.17, -1.86, -9.17], ["Rh", 9.34, -9.47, -7.53], ["Rh", 11.21, -7.57, -7.5], ["Rh", 13.1, -5.67, -7.48], ["Rh", 15.02, -3.82, -7.48], ["Rh", 9.34, -11.38, -5.61], ["Rh", 11.21, -9.44, -5.63], ["Rh", 13.1, -7.55, -5.63], ["Rh", 15.01, -5.7, -5.59], ["Rh", 16.9, -3.85, -5.54], ["Rh", 9.38, -13.26, -3.71], ["Rh", 11.25, -11.34, -3.75], ["Rh", 13.11, -9.45, -3.76], ["Rh", 14.97, -7.53, -3.72], ["Rh", 16.87, -5.71, -3.72], ["Rh", 9.35, -15.18, -1.89], ["Rh", 11.34, -13.27, -1.91], ["Rh", 13.17, -11.33, -1.93], ["Rh", 14.97, -9.41, -1.9], ["Rh", 16.85, -7.57, -1.84], ["Rh", 16.87, -9.48, 0.17], ["Rh", 18.75, -7.59, 0.05], ["Rh", 5.6, -7.6, -9.43], ["Rh", 9.31, -3.88, -9.35], ["Rh", 7.45, -7.56, -7.53], ["Rh", 9.33, -5.69, -7.51], ["Rh", 13.11, -1.94, -7.46], ["Rh", 15.08, -0.04, -7.44], ["Rh", 7.47, -9.54, -5.58], ["Rh", 9.3, -7.61, -5.62], ["Rh", 11.22, -5.68, -5.65], ["Rh", 13.09, -3.8, -5.63], ["Rh", 15.05, -1.92, -5.6], ["Rh", 7.45, -11.37, -3.74], ["Rh", 9.33, -9.5, -3.74], ["Rh", 11.23, -7.57, -3.76], ["Rh", 13.09, -5.69, -3.77], ["Rh", 15.02, -3.79, -3.77], ["Rh", 7.46, -13.3, -1.86], ["Rh", 9.33, -11.33, -1.9], ["Rh", 11.24, -9.49, -1.88], ["Rh", 13.12, -7.59, -1.85], ["Rh", 16.87, -3.82, -1.83], ["Rh", 7.55, -15.13, -0.01], ["Rh", 11.35, -11.36, 0.04], ["Rh", 13.13, -9.52, 0.04], ["Rh", 14.99, -7.62, 0.06], ["Rh", 16.85, -5.71, 0.04], ["Rh", 13.23, -11.44, 1.89], ["Rh", 15.05, -9.51, 1.89], ["Rh", 16.86, -7.59, 1.88], ["Rh", 3.89, -7.65, -7.46], ["Rh", 5.65, -5.6, -7.64], ["Rh", 7.57, -3.77, -7.5], ["Rh", 7.47, -5.67, -5.67], ["Rh", 9.37, -3.78, -5.58], ["Rh", 11.25, -1.91, -5.58], ["Rh", 13.1, -0.09, -5.58], ["Rh", 5.67, -9.56, -3.65], ["Rh", 7.45, -7.63, -3.72], ["Rh", 9.35, -5.71, -3.76], ["Rh", 11.21, -3.82, -3.74], ["Rh", 13.13, -1.93, -3.72], ["Rh", 15.05, -0.03, -3.75], ["Rh", 5.61, -11.42, -1.85], ["Rh", 9.39, -7.55, -1.89], ["Rh", 11.24, -5.7, -1.86], ["Rh", 13.09, -3.79, -1.87], ["Rh", 15.04, -1.92, -1.85], ["Rh", 7.5, -11.43, 0.04], ["Rh", 9.43, -9.53, 0.08], ["Rh", 11.25, -7.6, 0.02], ["Rh", 13.09, -5.73, 0.07], ["Rh", 15.04, -3.75, 0.06], ["Rh", 7.56, -13.26, 1.86], ["Rh", 9.4, -11.41, 1.91], ["Rh", 11.27, -9.52, 1.9], ["Rh", 13.11, -7.58, 1.92], ["Rh", 15.0, -5.72, 1.92], ["Rh", 16.84, -3.84, 1.96], ["Rh", 15.06, -7.62, 3.81], ["Rh", 16.86, -5.74, 3.81], ["Rh", 3.91, -5.71, -5.72], ["Rh", 5.64, -3.75, -5.66], ["Rh", 7.55, -1.88, -5.65], ["Rh", 3.82, -7.64, -3.72], ["Rh", 7.54, -3.81, -3.77], ["Rh", 9.36, -1.85, -3.78], ["Rh", 11.27, -0.04, -3.73], ["Rh", 13.15, 1.86, -3.73], ["Rh", 5.64, -7.7, -1.82], ["Rh", 7.46, -5.82, -1.89], ["Rh", 11.3, -2.0, -1.85], ["Rh", 13.12, -0.03, -1.86], ["Rh", 5.61, -9.55, 0.05], ["Rh", 7.5, -7.59, 0.06], ["Rh", 9.41, -5.73, 0.04], ["Rh", 11.29, -3.83, 0.06], ["Rh", 13.13, -1.93, 0.03], ["Rh", 15.01, -0.04, 0.0], ["Rh", 5.63, -11.4, 1.91], ["Rh", 7.52, -9.53, 1.91], ["Rh", 9.4, -7.61, 1.93], ["Rh", 11.27, -5.73, 1.94], ["Rh", 13.14, -3.83, 1.97], ["Rh", 15.01, -1.95, 1.89], ["Rh", 7.47, -11.43, 3.77], ["Rh", 9.39, -9.56, 3.77], ["Rh", 11.29, -7.68, 3.81], ["Rh", 13.14, -5.77, 3.83], ["Rh", 14.98, -3.83, 3.84], ["Rh", 13.14, -7.75, 5.63], ["Rh", 15.01, -5.86, 5.68], ["Rh", 3.68, -3.74, -3.82], ["Rh", 5.59, -1.87, -3.79], ["Rh", 7.47, 0.0, -3.81], ["Rh", 3.76, -5.78, -1.81], ["Rh", 11.22, 1.83, -1.84], ["Rh", 13.09, 3.67, -1.81], ["Rh", 5.64, -5.7, -0.01], ["Rh", 7.4, -3.93, -0.04], ["Rh", 11.26, -0.02, 0.05], ["Rh", 13.11, 1.86, 0.04], ["Rh", 5.66, -7.63, 1.97], ["Rh", 7.49, -5.71, 1.88], ["Rh", 9.41, -3.85, 1.95], ["Rh", 11.27, -1.91, 1.92], ["Rh", 13.13, -0.04, 1.89], ["Rh", 5.63, -9.54, 3.76], ["Rh", 7.44, -7.61, 3.73], ["Rh", 9.39, -5.63, 3.74], ["Rh", 11.25, -3.78, 3.84], ["Rh", 13.14, -1.91, 3.8], ["Rh", 14.99, -0.03, 3.74], ["Rh", 5.63, -11.46, 5.63], ["Rh", 7.46, -9.52, 5.67], ["Rh", 14.98, -1.82, 5.65], ["Rh", 11.3, -7.73, 7.58], ["Rh", 13.07, -5.93, 7.42], ["Rh", 15.4, -3.83, 7.07], ["Rh", 1.91, -3.85, -1.89], ["Rh", 3.73, -1.92, -1.88], ["Rh", 5.59, 0.04, -1.96], ["Rh", 3.77, -3.83, -0.01], ["Rh", 5.58, -1.9, 0.05], ["Rh", 7.49, 0.12, 0.1], ["Rh", 9.39, 1.82, -0.05], ["Rh", 3.75, -5.69, 1.91], ["Rh", 5.63, -3.8, 1.87], ["Rh", 7.47, -1.87, 1.91], ["Rh", 9.39, 0.01, 1.89], ["Rh", 11.28, 1.9, 1.88], ["Rh", 3.74, -7.58, 3.78], ["Rh", 5.63, -5.68, 3.79], ["Rh", 7.49, -3.8, 3.77], ["Rh", 9.37, -1.88, 3.77], ["Rh", 11.26, 0.01, 3.77], ["Rh", 5.66, -7.57, 5.68], ["Rh", 7.47, -5.65, 5.68], ["Rh", 9.36, -3.75, 5.64], ["Rh", 11.25, -1.83, 5.62], ["Rh", 5.65, -9.51, 7.56], ["Rh", 7.55, -7.62, 7.54], ["Rh", 9.35, -5.68, 7.54], ["Rh", 1.86, -1.93, 0.0], ["Rh", 3.75, -0.03, -0.03], ["Rh", 5.57, 1.87, 0.05], ["Rh", 1.9, -3.8, 1.87], ["Rh", 3.75, -1.91, 1.87], ["Rh", 5.54, 0.03, 1.91], ["Rh", 3.74, -3.82, 3.74], ["Rh", 3.74, -5.69, 5.66], ["Rh", 3.78, -7.55, 7.58], ["Rh", 16.88, -3.85, 9.37]]}, "notes_on_the_results": {"doubts": ["In the relaxation up to 10% of a cell's atoms on sites moved by over 0.6 Å, so the lattice has partly rebuilt itself, and the name says only how it began."]}, "run_times": ["relaxations with the learned potential PET-MAD, and not DFT, 4 runs (208 atoms): 39 to 279 s each on 4 vCPUs (AMD EPYC).", "PBEsol relaxation, in VASP, 6 runs (208 atoms): 2,397 to 22,934 s each on 32 vCPUs (AMD EPYC, Intel Xeon).", "r²SCAN single point with optical matrix elements, in VASP, 6 runs (208 atoms): 2,450 to 6,524 s each on 32 vCPUs (AMD EPYC, Intel Xeon).", "PBEsol single point with optical matrix elements, in VASP, 6 runs (208 atoms): 1,592 to 4,766 s each on 32 vCPUs (AMD EPYC, Intel Xeon).", "LDA single point with optical matrix elements, in VASP, 6 runs (208 atoms): 1,404 to 4,271 s each on 32 vCPUs (AMD EPYC, Intel Xeon)."]}